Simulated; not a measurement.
{"step": "Al–O + H₂ → Al–H + H–O", "site": "one of the stack's own Al–O bonds", "place": "1.1 Å into the amorphous Al₂SiO₅ from interface 2, the N face, (000-1), of GaN under Al₂SiO₅", "stack": "Al₂SiO₅ on GaN(0001)", "model": "The clean cell has 275 atoms and is 11.5 × 11.5 Å in the plane. It repeats 13 Å of GaN and 11 Å of amorphous Al₂SiO₅, with no vacuum. The cell is a periodic stack of 13 Å of GaN(0001), at its own r²SCAN lattice in the plane, and 11 Å of amorphous Al₂SiO₅, of about 2.8 g/cm³. The channel's two faces have 14 Ga–O, 7 N–Al, 5 N–Si, 3 N–H and 1 Ga–H bonds. The film has just enough oxygen to close every shell. The learned potentials NEP89 and PET-MAD melted the film and cooled it over about 110 ps, with restraints that kept the faces' chosen bonds, the layers and a small dipole, and kept it from crystallising. It was chosen from several such quenches for a clean gap and a weak field in the channel, in r²SCAN. r²SCAN made and undid 12 defects in it, to let it settle, and relaxed its atoms and its period. A real interface has many local structures, and this is only one model.", "method": "Plane-wave PAW DFT in our DFT code, with waves that fade out about a cutoff of 510 eV and end at 561, the one k-point (¼, ¼, ¼) and 0.01 eV of Gaussian smearing. A model of springs sketched routes for this step, with its possible partners and the sides from which they meet. PET-MAD and another learned potential followed those, and proposed 3 routes. The meta-GGA r²SCAN took a single point at each one's top, and relaxed the ends of each, with all atoms free in a fixed lattice. It ran a climbing-image nudged elastic band of five inner images on 3 of them, and the one with about the lowest top is given, with a preference for the named bonds and for low ends. The screened hybrid HSE06 then relaxed that route's ends and band again. The values in the double range-separated hybrid HISS are single points on HSE06's structures. The values in r²SCAN+rVV10 and the GGA RPBE are single points on r²SCAN's structures. The periodic images of each stage's fitted dipole are removed by this study's own model of layered dielectrics. Every functional's start, top and end were solved with a search for lower electronic states. This is one step at one site of one model, and another mechanism can be lower. The energies have no vibrations, tunnelling or temperature.", "known_errors": "Against 10 measured activation energies of H₂'s reaction with dangling bonds and of the H's loss, with zero-point terms, HSE06 was 0.35 eV off on average (16% of their size). That missed our marks, but beat predicting no change between like cases. The others' mean misses were: HISS 0.36 eV (17%), r²SCAN 0.39 eV (18%). At the Si and Ge of a channel, its barriers counted from H₂ in the gas were on average 0.33 eV too low (21%), and its energies to free an H atom 0.48 eV too high (18%). Some of the measured barriers count from H₂ dissolved in the oxide, which could move that first error by 0.1 eV (6%) either way. Those are all in Si, SiGe, SiC or SiO₂, and no other material's, passivant's or step's energy was checked. In 162 cases drawn at random, a wider search from another seed found a top over 0.1 eV lower in r²SCAN for 11, by up to 1.05 eV (65% of its barrier). In 124 cases, VASP's r²SCAN barrier on the same structures differed by 0.01 eV on average (0.9%).", "notes": ["In HSE06 and r²SCAN the step between the relaxed ends differs from its name, as O239–Si269 also breaks and O191–Si205 also forms.", "In HSE06 and r²SCAN no part of the molecule ends on the bond's own Al220.", "In r²SCAN another route's end, with the products placed otherwise, lies 0.74 eV under this one's, so the barrier from there is that much higher."], "conventions": "The reaction energy is the end's less the start's. Each is this route's own local minimum, with the reactants or the products side by side, and their lowest form can lie well under it. Atoms keep their numbers in the clean stack, but for added ones and the site's own H, which follow those, and z runs across the layers. Each near atom is given in one periodic image, so a bond may cross the cell's edge. An IAO charge is an atom's charge in our DFT code's intrinsic atomic orbitals.", "bonds_in_HSE06": {"broken": ["O210–Al231", "Al220–O242", "Al223–H277", "O239–Si269", "H276–H277"], "formed": ["Al177–O210", "Al181–H276", "O191–Si205", "O242–H277"]}, "barrier_eV": {"HSE06": 1.25, "HISS": 1.36, "r²SCAN": 1.3, "r²SCAN+rVV10": 1.28, "RPBE": 1.14}, "reverse_barrier_eV": {"HSE06": 0.59, "HISS": 0.6, "r²SCAN": 0.64, "r²SCAN+rVV10": 0.65, "RPBE": 0.7}, "reaction_energy_eV": {"HSE06": 0.66, "HISS": 0.75, "r²SCAN": 0.65, "r²SCAN+rVV10": 0.63, "RPBE": 0.44}, "eV over the neutral site alone and H₂ in the gas": {"start": {"HSE06": 1.5, "HISS": 1.43, "r²SCAN": 1.5, "r²SCAN+rVV10": 1.4, "RPBE": 2.0}, "top": {"HSE06": 2.75, "HISS": 2.79, "r²SCAN": 2.8, "r²SCAN+rVV10": 2.68, "RPBE": 3.14}, "end": {"HSE06": 2.16, "HISS": 2.18, "r²SCAN": 2.15, "r²SCAN+rVV10": 2.03, "RPBE": 2.44}}, "agreement_of_the_functionals": {"spread_of_the_barrier": "0.22 eV, or 18% of HSE06's barrier", "all_give_the_reaction_energy_one_sign": true}, "paths": {"HSE06": {"distance_along_it_angstrom": [0.0, 1.02, 2.1, 2.93, 4.05, 4.91, 6.08], "uncorrected_energy_eV": [0.0, 0.26, 1.23, 1.25, 1.03, 0.9, 0.66], "lengths_angstrom": {"Al177–O210": [3.53, 3.57, 3.48, 3.47, 3.43, 3.03, 2.21], "Al181–H276": [2.48, 2.35, 2.02, 1.79, 1.72, 1.69, 1.71], "O191–Si205": [2.68, 2.12, 2.0, 1.9, 1.89, 1.88, 1.87], "O210–Al231": [1.94, 2.0, 2.06, 2.07, 2.11, 2.69, 3.51], "Al220–O242": [2.02, 2.13, 2.51, 2.74, 3.05, 3.33, 3.53], "Al220–H276": [3.38, 3.27, 3.17, 3.12, 3.08, 3.09, 3.0], "Al223–H277": [1.89, 2.0, 2.5, 3.01, 4.02, 4.37, 4.47], "O239–Si269": [2.13, 2.44, 2.5, 2.59, 2.62, 2.71, 2.95], "O242–H277": [1.96, 1.77, 1.0, 0.97, 0.97, 0.98, 0.97], "H276–H277": [0.75, 0.75, 1.47, 1.82, 2.59, 2.83, 2.86]}}, "r²SCAN": {"distance_along_it_angstrom": [0.0, 1.02, 2.03, 2.88, 3.96, 5.02, 6.07], "uncorrected_energy_eV": [0.0, 0.18, 1.26, 1.3, 1.1, 0.85, 0.66], "lengths_angstrom": {"Al177–O210": [3.53, 3.59, 3.5, 3.46, 3.43, 2.87, 2.19], "Al181–H276": [2.47, 2.32, 2.1, 1.79, 1.72, 1.69, 1.72], "O191–Si205": [2.65, 2.09, 1.98, 1.9, 1.89, 1.88, 1.87], "O210–Al231": [1.95, 2.0, 2.06, 2.09, 2.12, 2.89, 3.53], "Al220–O242": [2.02, 2.08, 2.47, 2.73, 3.02, 3.36, 3.54], "Al220–H276": [3.37, 3.29, 3.12, 3.12, 3.08, 3.08, 2.96], "Al223–H277": [1.89, 1.98, 2.44, 2.97, 3.94, 4.39, 4.49], "O239–Si269": [2.17, 2.48, 2.52, 2.6, 2.63, 2.75, 2.95], "O242–H277": [1.97, 1.84, 1.05, 0.97, 0.97, 0.98, 0.97], "H276–H277": [0.74, 0.75, 1.27, 1.8, 2.53, 2.84, 2.88]}}}, "hydrogen's_vibrations_in_r²SCAN": {"moving_atoms_with_all_others_held": ["H276", "H277"], "harmonic_modes_per_cm": {"start": [372, 740, 810, 919, 1125, 4337], "top": [245, 1068, 1169, 1217, 1488, 3543], "end": [710, 898, 1089, 1159, 1650, 3423], "H₂ in the gas": [4437]}, "note": "The top's unstable mode needs atoms that are held here, so it isn't among these, and the top's zero-point term keeps a mode too many.", "zero_point_energy_to_add_eV": {"barrier": {"H": 0.026, "D": 0.019}, "top_over_H₂_in_the_gas": {"H": 0.27, "D": 0.19}, "reverse_barrier": {"H": -0.012, "D": -0.009}, "reaction_energy": {"H": 0.039, "D": 0.027}}}, "rates": {"about": "Estimates as (kT/h) exp(−barrier/kT), with any zero-point term above, and with no entropy or tunnelling. They are for atoms that already lie as at that end, so the supply of a reactant isn't in them. A barrier under 0.15 eV has none, nor has a path with no top between its ends, or an end that is held or that lies over a dip. The isotope ratio is from the harmonic partition functions of the modes above. An error of 0.1 eV is a factor of 18 at 125 °C, and of 6 at 400 °C.", "forward at 125 °C": {"log10_per_second": {"HSE06": -3.2, "HISS": -4.6, "r²SCAN": -3.9, "r²SCAN+rVV10": -3.6, "RPBE": -1.8}, "spread_in_decades": 2.8, "rate_over_that_with_D_for_every_moving_H": 0.9}, "forward at 400 °C": {"log10_per_second": {"HSE06": 3.6, "HISS": 2.8, "r²SCAN": 3.2, "r²SCAN+rVV10": 3.4, "RPBE": 4.4}, "spread_in_decades": 1.6, "rate_over_that_with_D_for_every_moving_H": 1.0}, "reverse at 125 °C": {"log10_per_second": {"HSE06": 5.6, "HISS": 5.5, "r²SCAN": 5.0, "r²SCAN+rVV10": 4.8, "RPBE": 4.2}, "spread_in_decades": 1.4, "rate_over_that_with_D_for_every_moving_H": 1.0}, "reverse at 400 °C": {"log10_per_second": {"HSE06": 8.8, "HISS": 8.7, "r²SCAN": 8.4, "r²SCAN+rVV10": 8.4, "RPBE": 8.0}, "spread_in_decades": 0.8, "rate_over_that_with_D_for_every_moving_H": 1.0}}, "electrons_in_HSE06": {"gap of GaN, eV": 3.21, "start": {"iao_charges": {"H276": 0.06, "H277": 0.04, "Al220": 1.25, "O242": -0.92}}, "top": {"iao_charges": {"H276": -0.31, "H277": 0.38, "Al220": 1.27, "O242": -0.76}, "localised orbitals over the valence edge of GaN": [{"eV": 0.35, "spin": "both", "filling": 1.0, "largest_shares": {"H276": 0.4, "O200": 0.16, "O213": 0.12}}]}, "end": {"iao_charges": {"H276": -0.28, "H277": 0.39, "Al220": 1.29, "O242": -0.8}, "localised orbitals over the valence edge of GaN": [{"eV": 0.18, "spin": "both", "filling": 1.0, "largest_shares": {"H276": 0.38, "O213": 0.12, "O200": 0.11, "O236": 0.07}}]}}, "ends_in_HSE06": {"start": [{"atom": "H276", "bonds_angstrom": {"H277": 0.746}}, {"atom": "H277", "bonds_angstrom": {"H276": 0.746, "Al223": 1.891}, "bond_angles_degrees": [89.0]}, {"atom": "Al220", "bonds_angstrom": {"O204": 1.783, "O186": 1.818, "O273": 1.847, "N9": 1.97, "O242": 2.023}}, {"atom": "O242", "bonds_angstrom": {"Al181": 1.747, "Al177": 1.768, "Al220": 2.023}, "bond_angles_degrees": [95.1, 126.4, 132.1]}], "end": [{"atom": "H276", "bonds_angstrom": {"Al181": 1.715, "Al223": 1.798}, "bond_angles_degrees": [156.0]}, {"atom": "H277", "bonds_angstrom": {"O242": 0.971}}, {"atom": "Al220", "bonds_angstrom": {"O204": 1.689, "O186": 1.729, "O273": 1.769, "N9": 1.847}, "bond_angles_degrees": [98.6, 101.5, 103.2, 108.5, 113.2, 131.8]}, {"atom": "O242", "bonds_angstrom": {"H277": 0.971, "Al177": 1.811, "Al181": 1.882}, "bond_angles_degrees": [106.5, 106.7, 146.6]}]}, "near_atoms_in_HSE06_angstrom": {"start": {"H277": [-0.13, 1.37, -0.41], "O242": [-0.47, 0.23, 1.14], "H276": [0.46, 1.75, -0.67], "Al181": [1.11, 0.86, 1.55], "O236": [-1.97, 1.0, -1.03], "Si209": [-1.5, -0.4, -1.74], "Al177": [-1.17, -1.39, 1.27], "O245": [-0.06, -0.42, -2.43], "O190": [-1.45, -1.7, -0.71], "Al243": [1.7, -0.51, -2.08], "O224": [2.56, 0.06, 1.06], "O200": [1.91, 1.22, -1.7], "O227": [2.05, -1.91, -0.99], "O273": [-2.77, -0.57, 1.25], "Al220": [-2.24, 1.2, 1.3], "Al223": [-1.26, 2.73, -1.08], "O264": [-0.13, -2.79, 1.24], "O186": [-1.45, 2.76, 0.81], "N12": [0.92, 0.77, 3.41], "O213": [1.25, 2.58, 1.2], "H167": [1.72, -2.25, 2.37], "O254": [-0.17, 2.87, -2.57], "N8": [-1.35, -1.54, 3.28], "Si179": [1.46, 2.49, -2.61], "Si205": [-0.04, 3.53, 1.23], "N9": [-2.19, 1.49, 3.25], "O233": [-0.06, 4.25, -0.29], "Si269": [-4.41, -0.89, 1.23], "O204": [-3.91, 1.78, 1.13], "O239": [4.96, -1.2, 1.22], "O210": [-4.5, -2.52, 1.05], "O191": [0.83, -5.3, 1.1], "Al231": [5.12, -3.01, 1.3]}, "top, those over 0.1 Å from the start": {"H277": [0.0, 0.0, 0.0], "O242": [-0.05, -0.11, 0.96], "H276": [0.37, 1.76, -0.29], "Al181": [1.14, 1.29, 1.26], "O236": [-1.83, 0.95, -0.8], "Si209": [-1.53, -0.44, -1.63], "Al177": [-1.12, -1.52, 1.29], "O245": [-0.08, -0.51, -2.31], "O190": [-1.51, -1.8, -0.65], "O224": [2.59, 0.42, 0.96], "O200": [1.98, 1.09, -1.76], "O273": [-2.62, -0.45, 1.27], "Al220": [-2.31, 1.4, 1.27], "Al223": [-1.01, 2.65, -1.0], "O264": [-0.13, -2.96, 1.24], "O186": [-1.33, 2.87, 0.94], "N12": [0.87, 0.91, 3.22], "O213": [1.4, 3.08, 1.3], "O254": [-0.11, 2.71, -2.63], "Si179": [1.52, 2.37, -2.61], "Si205": [-0.02, 3.89, 1.26], "O233": [-0.11, 4.22, -0.47], "Si269": [-4.23, -0.86, 1.26], "O204": [-3.91, 1.96, 1.04], "O239": [4.69, -1.26, 1.09], "O191": [0.66, -5.7, 1.22]}, "end, those over 0.1 Å from the start": {"H277": [0.92, -1.11, 0.45], "O242": [0.29, -0.56, 0.95], "H276": [0.07, 1.57, -0.15], "Al181": [1.09, 1.13, 1.16], "O236": [-1.93, 0.93, -1.22], "Si209": [-1.43, -0.49, -1.83], "Al177": [-1.19, -1.57, 1.2], "O245": [-0.02, -0.54, -2.58], "O190": [-1.39, -1.78, -0.77], "O224": [2.65, 0.41, 0.93], "O200": [1.88, 1.12, -1.66], "O227": [1.91, -1.94, -0.91], "O273": [-2.36, -0.09, 1.25], "Al220": [-2.4, 1.65, 1.55], "Al223": [-1.1, 2.59, -1.05], "O264": [-0.27, -3.07, 1.22], "O186": [-1.42, 2.95, 0.96], "N12": [0.83, 0.89, 3.18], "O213": [1.36, 2.97, 1.25], "O254": [-0.13, 2.72, -2.63], "Si179": [1.49, 2.38, -2.58], "Si205": [-0.01, 3.84, 1.24], "N9": [-2.26, 1.61, 3.39], "O233": [-0.09, 4.13, -0.49], "Si269": [-3.85, -0.83, 1.25], "O204": [-3.94, 2.05, 1.01], "O239": [4.73, -1.3, 1.05], "O210": [-3.25, -2.35, 1.09], "O191": [0.64, -5.78, 1.23], "Al231": [4.79, -3.0, 1.36]}}, "other_routes_in_r²SCAN": ["Its top lies 2.07 eV over the given one's, and in it O239–Si269 also breaks and O191–Si205 also forms.", "Its top lies 0.05 eV over the given one's, and in it O239–Si269 also breaks and O191–Si205 also forms."], "run_times": ["r²SCAN relaxation in our DFT code (275 atoms): 123 s on 16 vCPUs (AMD EPYC).", "r²SCAN single point with a search for lower states in our DFT code (275 atoms): 134 s on 16 vCPUs (AMD EPYC).", "sketches of the reaction's routes from a model of springs: 4 s on 2 vCPUs (AMD EPYC).", "searches for saddles and their ends with a learned potential, and not DFT (277 atoms): 40 s on one shared H100.", "r²SCAN single point in our DFT code, 3 runs (277 atoms): 65 to 147 s each on 16 vCPUs (AMD EPYC, Intel Xeon).", "r²SCAN relaxation of a reaction's end in our DFT code, 4 runs (277 atoms): 123 to 305 s each on 16 vCPUs (AMD EPYC, Intel Xeon).", "search of the reaction's routes with the learned potential PET-MAD (277 atoms): 1,232 s on 16 vCPUs (AMD EPYC).", "r²SCAN relaxation of a reaction's end in our DFT code, 2 runs (277 atoms): 12 to 14 s each on one H100.", "r²SCAN elastic band in our DFT code, 3 runs (277 atoms): 53 to 147 s each on one H100.", "r²SCAN single point with a search for lower states in our DFT code, 3 runs (277 atoms): 13 s each on one H100.", "HSE06 relaxation in our DFT code (275 atoms): 426 s on 16 vCPUs (AMD EPYC).", "HSE06 single point with a search for lower states in our DFT code (275 atoms): 43 s on one H200.", "HSE06 relaxation of a reaction's end in our DFT code, 2 runs (277 atoms): 17 s each on one H100.", "HSE06 elastic band in our DFT code (277 atoms): 129 s on one H100.", "HSE06 single point with a search for lower states in our DFT code, 3 runs (277 atoms): 39 to 40 s each on one H100.", "HISS single point with a search for lower states in our DFT code, 4 runs (275 to 277 atoms): 54 to 75 s each on one H100.", "RPBE single point with a search for lower states in our DFT code, 3 runs (277 atoms): 11 to 12 s each on one H100.", "RPBE single point with a search for lower states in our DFT code (275 atoms): 118 s on 16 vCPUs (AMD EPYC).", "r²SCAN+rVV10 single point with a search for lower states in our DFT code, 3 runs (277 atoms): 13 s each on one H100.", "r²SCAN+rVV10 single point with a search for lower states in our DFT code (275 atoms): 276 s on 16 vCPUs (Intel Xeon).", "r²SCAN displacements of hydrogen in our DFT code, 3 runs (277 atoms): 588 to 695 s each on 16 vCPUs (AMD EPYC 9755)."]}